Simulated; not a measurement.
{"formula": "In(NH3)(NH2)F2", "space_group": "P2_1/c", "property": "relaxed structure and formation energy", "method": {"name": "r²SCAN+rVV10", "program": "dft", "known_error": "On layered crystals in our tests, it missed measured formation enthalpies by 0.08 eV per atom and volumes by 1.9% on average. Its competing phases and elements may have used one too. Put on one zero, their energies agreed within 0.13 meV per atom in nine of ten, but about one magnetic run in fifty ended in another state."}, "notes": ["A learned potential took the relaxation's first steps, and DFT finished it. No distortion of lower symmetry was looked for, except any that an order of spins or orbitals brings, so the crystal may be unstable against one.", "The hull is built from a list of measured and predicted phases of these elements, in the same method. Most of those were relaxed by a learned potential and then loosely by DFT, which in a few left the potential's cell as it was.", "The formation energy leaves out zero-point energy, which matters with so much hydrogen, and in our tests those of compounds rich in N–H bonds lay 0.06 to 0.19 eV per atom below their measured enthalpies.", "A label such as N1 counts that element's sites, in the structure's order.", "The formation energy is relative to fcc In, N₂ molecules, H₂ molecules and F₂ molecules.", "Our list of phases has no other structure of this formula, so none was compared.", "The gap in r²SCAN+rVV10 is typically 20 to 30% too narrow, by our tests."], "structure": {"cell": {"a": 7.685, "b": 5.384, "c": 10.854, "beta": 128.69}, "sites": [["In", "4e", 0.2159, 0.0711, 0.3556], ["N", "4e", 0.0192, 0.1413, 0.858], ["N", "4e", 0.3587, 0.1737, 0.7765], ["H", "4e", 0.0604, 0.7175, 0.6029], ["H", "4e", 0.1219, 0.0071, 0.9385], ["H", "4e", 0.2662, 0.1343, 0.6594], ["H", "4e", 0.3954, 0.006, 0.8325], ["H", "4e", 0.4917, 0.754, 0.1843], ["F", "4e", 0.1848, 0.6546, 0.0005], ["F", "4e", 0.4753, 0.6916, 0.9145]], "relaxed_in": "r²SCAN+rVV10", "before_relaxation": {"source": "a calculated one from the Materials Project", "space_group": "P2_1/c", "cell": {"a": 7.837, "b": 5.479, "c": 11.286, "beta": 128.66}, "sites": [["In", "4e", 0.2169, 0.0619, 0.361], ["N", "4e", 0.0176, 0.1434, 0.8511], ["N", "4e", 0.3595, 0.1894, 0.7831], ["H", "4e", 0.0608, 0.7097, 0.6088], ["H", "4e", 0.1193, 0.0069, 0.9257], ["H", "4e", 0.2574, 0.1557, 0.6687], ["H", "4e", 0.3965, 0.0227, 0.836], ["H", "4e", 0.4951, 0.7412, 0.1848], ["F", "4e", 0.1823, 0.6617, 0.0002], ["F", "4e", 0.4768, 0.6952, 0.9148]]}}, "values": {"formation_energy_eV_per_atom": -1.108, "energy_above_hull_meV_per_atom": 0, "cohesive_energy_eV_per_atom": 3.68, "band_gap_eV": 4.2, "gap_is_direct": true, "least_direct_gap_eV": 4.2, "density_g_per_cm3": 3.52, "volume_Å3_per_atom": 8.76, "magnetic_order": "none", "dimensions_of_bonding": 2, "is_polar": false, "nearest_neighbours_Å": {"N–H": 1.02, "H–F": 1.83, "In–F": 2.12}, "neighbours": {"In": "3 F (1 at 2.12, 1 at 2.19 and 1 at 2.21 Å) and 3 N (1 at 2.17, 1 at 2.18 and 1 at 2.24 Å) [InF₃N₃ octahedron, angles 74 to 105°]", "N1": "2 H at 1.02 Å (106° apart) and 2 In at 2.17 and 2.18 Å (In–N–In 119°)", "N2": "3 H at 1.02 Å and 1 In at 2.24 Å", "H1, H2, H4 and H5": "1 N at 1.02 Å, facing 1 F at 1.83 to 1.99 Å (N–H···F 147 to 173°)", "H3": "1 N at 1.02 Å, facing 1 F at 2.11 Å (N–H···F 143°)", "F1": "3 H (1 at 1.97 and 2 at 1.99 Å) (bonded to other atoms) and 1 In at 2.12 Å", "F2": "1 H at 1.83 Å (bonded to another atom) and 2 In at 2.19 and 2.21 Å (In–F–In 106°)"}, "shortest_distances_of_other_pairs_Å": {"In–In": 3.52}, "lowest_mixture_of_other_formulas": [{"formula": "In(NH3)F3", "space_group": "Aem2", "share_of_atoms": 0.533, "formation_energy_eV_per_atom": -1.67, "structure_is_by_analogy": true}, {"formula": "NH3", "space_group": "P2_13", "share_of_atoms": 0.4, "formation_energy_eV_per_atom": -0.365, "structure_is_from": "the Materials Project"}, {"formula": "InN", "space_group": "P6_3mc", "share_of_atoms": 0.067, "formation_energy_eV_per_atom": -0.151, "structure_is_from": "the Materials Project"}], "energy_above_that_mixture_meV_per_atom": -61}, "notes_on_the_results": {"notes": ["Through its 3 N and 3 F, In shares an edge with 1 In, and corners with 2 In (In–N–In 119°).", "The strongest bonds, judged by their lengths, form layers, and the shortest contact between those is H–F at 1.99 Å. Between atoms other than H it is N–F at 2.98 Å.", "The relaxed crystal is itself among the listed phases, one from the Materials Project, and the Materials Project or the COD lists a sample in its space group.", "No moments survive from a start with parallel spins.", "The band gap is direct, at Γ."]}, "run_times": {"relaxation_and_ground_state": ["The learned potential PET-MAD, first guess at the structure, which DFT may not use (40 atoms): 22 s on 4 vCPUs (AMD EPYC).", "r²SCAN+rVV10 single point (40 atoms, 24 k-points, spin-polarised): 11 s on 16 vCPUs (AMD EPYC).", "r²SCAN+rVV10 relaxation, 2 runs (40 atoms): 15 s (120 k-points, 2 steps) and 18 s (24 k-points, 9 steps) on 16 vCPUs (AMD EPYC).", "r²SCAN+rVV10 single point with band energies, 2 runs (40 atoms, 32 k-points): 6 s (bands at 5 k-points) and 16 s (bands at 84 k-points) on 16 vCPUs (AMD EPYC).", "Together these used 19 vCPU-minutes."]}}